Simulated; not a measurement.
{"material": "ZnO with Na on 8.33% of the cation sites and Sc on 8.33% of the cation sites, stress-free", "series": ["ZnO with 4 Na on cation sites and 4 X on cation sites, in a cell of 48 formula units, stress-free: the element X changes", "ZnO with n Na on cation sites and n Sc on cation sites, in a cell of 48 formula units, stress-free: the number n changes"], "method": "Plane-wave PAW DFT in our DFT code, with static nuclei, in a neutral periodic cell of 48 formula units, Zn40Na4Sc4O48. Structures were searched with the learned potential PET-MAD, which also proposed the steps, and relaxed on r²SCAN+rVV10's forces at the k-point (¼, ¼, ¼). Values in r²SCAN, PBEsol and LDA are each relaxed again in that functional, on its own lattice, and HSE06's are single points on the r²SCAN+rVV10 structures. Energies, gaps and charges are taken on four k-points that include Γ, after a search for lower electronic states, which also tries spin in the main method, and in the others if the gap is narrow. A gap is between the last filled and the first empty level there, a defect's included. The smooth cutoff is centred at 570 eV, or 510 eV in HSE06. The cell's size and c/a are free, and it keeps its hexagonal or cubic shape. The cations are in one fixed quasi-random arrangement. Coordinations are Hoppe's effective ones, with their weighted bond lengths. The layered structure is the wurtzite's own cell, relaxed with each column's mean buckling held at zero, so it needn't be a minimum. Rock salt and zinc blende have a quasi-random arrangement of their own. Two cells' levels are lined up by the mean electrostatic potential at their O atoms. There is no vibrational, surface or interface energy.", "known_errors": ["The checks against measurements give mean differences, for r²SCAN+rVV10 unless another method is named. Our marks were set beforehand. A value's is in brackets, and changes between compositions or stresses have to be within 50% of their size, with 80% going the right way.", "The lattice constant a, against AlScN and GaScN films: 0.8% off on 13 values (mark 1%); the changes are 31% off; 9 of 9 go the right way. This met our marks.", "The ratio c/a, against AlScN, AlBN, GaScN and ZnMgO films: 0.9% off on 20 values (mark 1.5%); the changes are 33% off; 12 of 12 go the right way. This met our marks.", "The HSE06 gap, against AlScN, AlBN, AlYN and ZnMgO films: 12% off on 13 values (mark 10%); the changes are 39% off; 7 of 8 go the right way. This missed our marks.", "The dopant's share past which rock salt is lower than wurtzite, against where it first appears in films: 33% off on 4 values (mark 25%). This missed our marks. It's 49% against 35 to 40% in AlScN, 37% against 58% in ZnMgO, and 19% against 30% in AlCrN.", "Other dopants weren't checked, nor the effects of vacancies or strain.", "VASP's r²SCAN+rVV10 differs by 1% on 7 energies (of 339 meV per formula unit on average).", "In undoped crystals, on 33 energies (of 350 meV per formula unit on average), the differences from the RPA are 3% for r²SCAN+rVV10, 5% for r²SCAN, 9% for PBEsol, 6% for LDA and 4% for HSE06.", "A doped cell's stress-free phases are searched twice, the second time harder. So a lower form may remain.", "Another quasi-random arrangement of the dopants changed 36 energies between phases by 5% on average, and 27 meV per formula unit at most."], "energy_over_the_wurtzite_phase_meV_per_formula_unit": {"layered hexagonal (held flat)": {"r²SCAN+rVV10": 46.7, "r²SCAN": 58.6, "PBEsol": 64.0, "LDA": 58.8, "HSE06": 70.8, "methods_agree_on_the_sign": "yes"}, "rock salt": {"r²SCAN+rVV10": 22.1, "r²SCAN": 75.5, "PBEsol": 95.0, "LDA": 73.2, "HSE06": 131.4, "methods_agree_on_the_sign": "yes"}, "zinc blende": {"r²SCAN+rVV10": 18.4, "r²SCAN": 18.4, "PBEsol": 14.0, "LDA": 13.4, "HSE06": 22.2, "methods_agree_on_the_sign": "yes"}}, "lowest_of_these": {"r²SCAN+rVV10": "wurtzite", "r²SCAN": "wurtzite", "PBEsol": "wurtzite", "LDA": "wurtzite", "HSE06": "wurtzite"}, "changes": {"from": "ZnO, stress-free", "the layered hexagonal (held flat) phase's energy over the wurtzite phase's, in meV per formula unit": {"r²SCAN+rVV10": -60.9, "r²SCAN": -60.2, "PBEsol": -57.7, "LDA": -65.6, "HSE06": -60.4, "methods_agree_on_the_sign": "yes"}, "the rock salt phase's energy over the wurtzite phase's, in meV per formula unit": {"r²SCAN+rVV10": -129.6, "r²SCAN": -130.4, "PBEsol": -129.2, "LDA": -143.5, "HSE06": -132.0, "methods_agree_on_the_sign": "yes"}, "the zinc blende phase's energy over the wurtzite phase's, in meV per formula unit": {"r²SCAN+rVV10": 1.0, "r²SCAN": 0.4, "PBEsol": 0.0, "LDA": 0.2, "HSE06": -0.7, "methods_agree_on_the_sign": "too close to tell"}, "the wurtzite phase's gap, in eV": {"r²SCAN+rVV10": 0.16, "r²SCAN": 0.15, "PBEsol": 0.18, "LDA": 0.17, "HSE06": 0.08, "methods_agree_on_the_sign": "yes"}, "the wurtzite phase's last filled and first empty levels, in eV": {"HSE06": [0.07, 0.16]}}, "phases": {"wurtzite": {"search": "PET-MAD relaxed 51 starts, of which 51 kept this phase, and r²SCAN+rVV10 refined 2.", "r²SCAN+rVV10": {"a_A": 3.285, "c_A": 5.177, "c_over_a": 1.576, "mean_u": 0.3881, "least_and_most_buckling_of_a_column_A": [0.32, 0.65], "volume_per_cation_site_A3": 24.19, "by_element": {"Zn": {"coordination": 3.9, "bond_A": 1.967, "bader_charge_e": 1.28}, "Na": {"coordination": 3.9, "bond_A": 2.209, "bader_charge_e": 0.86}, "Sc": {"coordination": 4.1, "bond_A": 2.003, "bader_charge_e": 2.03}, "O": {"coordination": 3.8, "bond_A": 1.979, "bader_charge_e": -1.31}}}, "r²SCAN": {"a_A": 3.294, "c_A": 5.199}, "PBEsol": {"a_A": 3.286, "c_A": 5.205}, "LDA": {"a_A": 3.245, "c_A": 5.137}, "gap_eV": {"r²SCAN+rVV10": 1.37, "r²SCAN": 1.41, "PBEsol": 0.9, "LDA": 0.98, "HSE06": 2.65}}, "layered hexagonal (held flat)": {"r²SCAN+rVV10": {"a_A": 3.461, "c_A": 4.443, "c_over_a": 1.284, "mean_u": 0.5, "least_and_most_buckling_of_a_column_A": [0.0, 0.0], "volume_per_cation_site_A3": 23.04, "by_element": {"Zn": {"coordination": 4.4, "bond_A": 2.028, "bader_charge_e": 1.3}, "Na": {"coordination": 4.8, "bond_A": 2.218, "bader_charge_e": 0.85}, "Sc": {"coordination": 4.8, "bond_A": 2.043, "bader_charge_e": 2.05}, "O": {"coordination": 4.4, "bond_A": 2.04, "bader_charge_e": -1.33}}}, "r²SCAN": {"a_A": 3.468, "c_A": 4.466}, "PBEsol": {"a_A": 3.461, "c_A": 4.472}, "LDA": {"a_A": 3.42, "c_A": 4.406}, "gap_eV": {"r²SCAN+rVV10": 1.5, "r²SCAN": 1.55, "PBEsol": 1.03, "LDA": 1.13, "HSE06": 2.73}, "last_filled_and_first_empty_levels'_shifts_from_the_wurtzite_phase_eV": {"HSE06": [-0.03, 0.04]}}, "rock salt": {"search": "PET-MAD relaxed 51 starts, of which 51 kept this phase, and r²SCAN+rVV10 refined 2.", "r²SCAN+rVV10": {"a_A": 4.291, "volume_per_cation_site_A3": 19.75, "by_element": {"Zn": {"coordination": 5.9, "bond_A": 2.13, "bader_charge_e": 1.33}, "Sc": {"coordination": 5.9, "bond_A": 2.109, "bader_charge_e": 2.07}, "Na": {"coordination": 6.0, "bond_A": 2.266, "bader_charge_e": 0.85}, "O": {"coordination": 5.8, "bond_A": 2.137, "bader_charge_e": -1.35}}}, "r²SCAN": {"a_A": 4.304}, "PBEsol": {"a_A": 4.301}, "LDA": {"a_A": 4.247}, "gap_eV": {"r²SCAN+rVV10": 1.97, "r²SCAN": 1.96, "PBEsol": 1.31, "LDA": 1.53, "HSE06": 3.15}, "last_filled_and_first_empty_levels'_shifts_from_the_wurtzite_phase_eV": {"HSE06": [-0.11, 0.38]}}, "zinc blende": {"search": "PET-MAD relaxed 51 starts, of which 51 kept this phase, and r²SCAN+rVV10 refined 2.", "r²SCAN+rVV10": {"a_A": 4.593, "volume_per_cation_site_A3": 24.22, "by_element": {"Zn": {"coordination": 3.9, "bond_A": 1.967, "bader_charge_e": 1.27}, "Sc": {"coordination": 4.0, "bond_A": 1.984, "bader_charge_e": 2.01}, "Na": {"coordination": 4.0, "bond_A": 2.203, "bader_charge_e": 0.85}, "O": {"coordination": 3.9, "bond_A": 1.977, "bader_charge_e": -1.3}}}, "r²SCAN": {"a_A": 4.607}, "PBEsol": {"a_A": 4.601}, "LDA": {"a_A": 4.542}, "gap_eV": {"r²SCAN+rVV10": 1.27, "r²SCAN": 1.3, "PBEsol": 0.81, "LDA": 0.9, "HSE06": 2.48}, "last_filled_and_first_empty_levels'_shifts_from_the_wurtzite_phase_eV": {"HSE06": [0.06, -0.11]}}}, "r²SCAN+rVV10_structure_of_the_wurtzite_phase": {"cell_A": [[9.856, 0.0, 0.0], [0.0, 11.38, 0.0], [0.0, 0.0, 10.353]], "fractional_positions": {"Zn": "0.9991 0.0009 0.9965; 0.1668 0.2463 0.9950; 0.0029 0.1623 0.2519; 0.1616 0.4063 0.2524; 0.9998 0.9986 0.5013; 0.1645 0.2468 0.5047; 0.9994 0.1659 0.7492; 0.1683 0.4138 0.7490; 0.0064 0.5012 0.9958; 0.1573 0.7579 0.9971; 0.9997 0.6698 0.2585; 0.1642 0.9257 0.2511; 0.9944 0.4999 0.5122; 0.1630 0.7549 0.5045; 0.0005 0.6668 0.7488; 0.1648 0.9183 0.7482; 0.3330 0.0000 0.9934; 0.5009 0.2491 0.9984; 0.3328 0.1679 0.2457; 0.5035 0.4068 0.2487; 0.5019 0.2464 0.5000; 0.3352 0.1626 0.7493; 0.3293 0.4913 0.0101; 0.5022 0.7524 0.9941; 0.5013 0.9294 0.2520; 0.4993 0.7543 0.5066; 0.4978 0.9172 0.7465; 0.8336 0.2455 0.9951; 0.6667 0.1594 0.2512; 0.6677 0.9980 0.5021; 0.8333 0.2454 0.5054; 0.6650 0.1657 0.7470; 0.8350 0.4142 0.7601; 0.6649 0.4984 0.9923; 0.8390 0.7516 0.9943; 0.8359 0.9232 0.2521; 0.6722 0.4991 0.5137; 0.8364 0.7534 0.5073; 0.6703 0.6698 0.7524; 0.8357 0.9174 0.7494", "Na": "0.3338 0.0068 0.4957; 0.4988 0.4133 0.7549; 0.3312 0.6673 0.7709; 0.6661 0.0013 0.9881", "Sc": "0.3261 0.6721 0.2226; 0.3306 0.4987 0.4880; 0.8375 0.4124 0.2451; 0.6706 0.6740 0.2515", "O": "0.9986 0.0026 0.1885; 0.1624 0.2486 0.1868; 0.9989 0.1671 0.4418; 0.1541 0.4166 0.4416; 0.9986 0.0036 0.6906; 0.1656 0.2482 0.6948; 0.9999 0.1676 0.9414; 0.1683 0.4151 0.9436; 0.0034 0.5025 0.1935; 0.1539 0.7569 0.1941; 0.9967 0.6616 0.4457; 0.1506 0.9102 0.4344; 0.9995 0.4975 0.7002; 0.1532 0.7563 0.6897; 0.0027 0.6636 0.9429; 0.1647 0.9184 0.9435; 0.3322 0.0014 0.1903; 0.5050 0.2463 0.1925; 0.3310 0.1942 0.4292; 0.5105 0.4203 0.4416; 0.3301 0.9984 0.7071; 0.4988 0.2336 0.6839; 0.3340 0.1685 0.9448; 0.4968 0.4198 0.9714; 0.3311 0.4944 0.2171; 0.5037 0.7552 0.1957; 0.3322 0.6705 0.4264; 0.5161 0.9082 0.4361; 0.3167 0.4960 0.6705; 0.5134 0.7523 0.6904; 0.3281 0.6631 0.0050; 0.4828 0.9063 0.9359; 0.6706 0.9984 0.2003; 0.8351 0.2467 0.1922; 0.6703 0.1665 0.4420; 0.8342 0.4144 0.4374; 0.6699 0.9989 0.6936; 0.8354 0.2525 0.6937; 0.6669 0.1869 0.9332; 0.8368 0.4186 0.9574; 0.6691 0.5030 0.1978; 0.8382 0.7516 0.1922; 0.6712 0.6635 0.4411; 0.8346 0.9145 0.4426; 0.6855 0.5072 0.6973; 0.8357 0.7503 0.6945; 0.6686 0.6662 0.9523; 0.8508 0.9081 0.9357"}}, "run_times": ["one phase's search with PET-MAD, and its r²SCAN+rVV10 relaxations in our DFT code, 6 runs (96 atoms): 81 to 196 s each on 8 vCPUs (AMD EPYC, AMD EPYC 9755, Intel Xeon).", "one route's r²SCAN+rVV10 relaxations and elastic bands in our DFT code, with starts and steps from PET-MAD (96 atoms): 675 s on 8 vCPUs (AMD EPYC 9755).", "r²SCAN+rVV10 single points in our DFT code, with a search for lower electronic states and Bader charges (96 atoms): 882 s on 8 vCPUs (AMD EPYC 9755).", "the phases, bands and saddle relaxed again in r²SCAN, in our DFT code, with steps from PET-MAD (96 atoms): 751 s on 8 vCPUs (AMD EPYC 9755).", "r²SCAN single points in our DFT code, with a search for lower electronic states (96 atoms): 432 s on 8 vCPUs (AMD EPYC 9755).", "the phases, bands and saddle relaxed again in PBEsol, in our DFT code, with steps from PET-MAD (96 atoms): 1,056 s on 8 vCPUs (AMD EPYC 9755).", "PBEsol single points in our DFT code, with a search for lower electronic states (96 atoms): 93 s on 8 vCPUs (AMD EPYC 9755).", "the phases, bands and saddle relaxed again in LDA, in our DFT code, with steps from PET-MAD (96 atoms): 476 s on 8 vCPUs (AMD EPYC 9755).", "LDA single points in our DFT code, with a search for lower electronic states (96 atoms): 84 s on 8 vCPUs (AMD EPYC 9755).", "HSE06 single points in our DFT code, with a search for lower electronic states (96 atoms): 45 s on one H100."]}